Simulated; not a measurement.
{"formula": "GdYO2S", "space_group": "P3m1", "property": "Mössbauer parameters", "of": {"nucleus": "155Gd"}, "method": {"name": "r²SCAN", "program": "dft", "known_error": "In our tests its isomer shifts missed 17 measured ones by 0.02 mm/s on average, of a range of 0.7."}, "notes": ["The parameters are for atoms at rest. Velocities are for the γ ray of 86.5 keV. The coupling is eQVzz, for the ground level's tabulated quadrupole moment Q of +1270 mb (Stone, IAEA, INDC(NDS)-0833, 2021).", "The isomer shift is against a source in SmPd₃, from the density at the nucleus by a straight line that is fitted to the measured shifts of 17 sites. Thirteen of those sites are in closely related silicides, and none is in an oxide. In our tests on three metals, Vzz was 0.4 to 1.6 times the measured one.", "Spin–orbit coupling is left out, which can move the gradients at and beside Gd. In our tests it moved some heavy elements' by next to nothing, and Bi's in Bi₂Se₃ by over half.", "The gradients are those of the magnetic state, whose order, uneven filling of the orbitals or slight distortion can give a site a gradient or an asymmetry that the structure's symmetry forbids.", "The remaining notes are on the crystal's structure and ground state.", "The gap in r²SCAN is typically 20 to 30% too narrow, by our tests.", "r²SCAN can choose the wrong magnetic order, or give one to a crystal that really has none."], "values": {"sites": {"Gd": {"isomer_shift_mm_per_s": 0.5, "quadrupole_coupling_mm_per_s": 0.69, "Vzz_1e21_V_per_m2": 1.56, "asymmetry": 0.01, "Vzz_axis": "along c (towards a neighbouring O)"}}}, "structure": {"cell": {"a": 3.824, "c": 6.634}, "sites": [["Gd", "1a", 0, 0, 0], ["Y", "1b", "1/3", "2/3", 0.4353], ["O", "1a", 0, 0, 0.3495], ["O", "1b", "1/3", "2/3", 0.0916], ["S", "1c", "2/3", "1/3", 0.7151]], "relaxed_in": "r²SCAN", "starting_structure": "a calculated one from the Open Quantum Materials Database"}, "ground_state": {"method": "r²SCAN", "program": "dft", "energy_above_hull_meV_per_atom": 2, "magnetic_order": "antiferromagnetic"}, "notes_on_the_results": {"notes": ["No hyperfine field is given, since in our tests at Eu and Gd its contact part was 3 to 8 times the whole measured field."]}, "run_times": {"this_property": ["r²SCAN single point with electric field gradients (20 atoms, 144 k-points, spin-polarised): 49 s on 16 vCPUs (Intel Xeon)."]}}